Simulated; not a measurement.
{"fragment": "AlH(CH3)2Cl", "formula": "AlC2H7Cl", "face": "γ-TiAl(110)", "about": "Part of a network of reactions for the thermal atomic layer deposition of TiAl on itself. The slab was cut from the crystal at rev-vdW-DF2's lattice (a = 2.808, c = 4.064 Å), and is 8.4 Å thick, with its lowest 57% of atoms held and Al outermost. Its indices are those of the usual four-atom cell, whose a is √2 times that one. In rev-vdW-DF2 it had the lowest surface energy, by only 1 to 3%, of 8 endings of 5 low-index faces that aren't polar, each in its smallest cell, at chemical potentials midway between those of the film's equilibria with its two neighbouring solids. In rev-vdW-DF2's tests of this slab with Cl, CO and an adatom, a finer k-mesh than the energies' moved an energy of adsorption by up to 0.02 eV (1.3%), a wider cell (where the site was the same) by 0.02 eV (1.4%), and more held layers by 0.09 eV (6.0%), where the percentages are of those energies' mean size. The film is taken to be this form of the crystal, though it may grow in another, or be amorphous. The clean slab has no moment in rev-vdW-DF2, but r²SCAN+rVV10 has a magnetic state that is 5 meV an atom lower, which isn't used.", "method": "Plane-wave PAW DFT. rev-vdW-DF2 made the structures and vibrations, from starts that learned potentials proposed, and r²SCAN+rVV10, optB88-vdW and RPBE are single points on those structures. optB88-vdW is close kin to rev-vdW-DF2, so their agreement shows little, and RPBE has no dispersion, so it binds large fragments too weakly. A star marks what is adsorbed. Each fragment is alone in its cell on a clean face, where a film that grows is crowded and rough. Energies are electronic, with no zero-point energy unless they say so. The slab is Al48Ti36, with its lowest 48 atoms held, in a cell of 1.37 nm² by 27.5 Å, with a dipole correction. Its k-mesh is 2×2 shifted for structures and 3×3 for energies, which are extrapolated from a Gaussian smearing of 0.2 eV. Each energy had a search for lower electronic states. rev-vdW-DF2's also tested for a magnet, and the other methods have spin only where it found one. Free molecules and solids were relaxed in rev-vdW-DF2 too, in cells and meshes of their own, and each method has one cutoff for them and the slab. Atoms count as bonded within 1.22 times the sum of their covalent radii plus 0.1 Å, and hollows of different stacking aren't told apart. Wavenumbers are with the slab held still, so by the reduced mass the stretch of a bond to one of its atoms is too low, by up to about half where that atom is much the lighter.", "search": "The learned potential PET-MAD relaxed 112 starts, which were made by docking it at random sites. It then tried 64 changes to the lowest. Another learned potential relaxed 144 more starts. DFT relaxed 5 of the proposed structures. Its state came from none of those searches' starts, but from a second search or a saddle's descent.", "known_errors": ["Against 9 binding energies of H, O and small molecules on Ru, Rh and Ir, derived from measurements, the mean absolute error was 0.33 eV (29% of the mean size) in rev-vdW-DF2, 0.49 (43%) in r²SCAN+rVV10, 0.33 (29%) in optB88-vdW and 0.29 (25%) in RPBE. In rev-vdW-DF2, all of them were too strong. RPBE's error is mostly that of NH₃ and two alkanes, which it binds too weakly or not at all. In rev-vdW-DF2, 7 differences between them of over 0.2 eV (0.61 on average) were 25% off, and 100% had the right sign. So rev-vdW-DF2 missed our pass mark (0.2 eV and 25%, with differences under 50% off and 85% right in sign). Trends between faces are barely tested. No measured case had a halogen, a precursor or a large ligand, or was on Mo or a compound.", "In all 26 whole reactions that were checked against tabulated enthalpies (of metal halides, carbonyls and RuO₄), all four methods put the way from the gaseous precursor to the film too far uphill, by a mean 1.6 to 1.9 eV a molecule (47% to 57% of the mean size). Their spread doesn't show this error, and how it's shared among the steps is unknown.", "A random 75 early fragments were searched again, about three times as hard and from another seed. In rev-vdW-DF2 that found a state over 0.1 eV lower (3% of a mean formation energy) in 6 of them, by at most 0.8 eV. The larger ones among them had had about 50 to 65 starts on PET-MAD, where later ones have 112."], "first_starts_that_became_something_else_on_PET-MAD": {"Al(CH3)2Cl* + H*": 35, "AlH(CH3)2* + Cl*": 12, "AlH(CH3)Cl* + CH3*": 4, "AlH(CH3)* + CH3* + Cl*": 1}, "formation_energy_eV": {"reaction": "Al(solid) + 2 CH4(g) + HCl(g) → AlH(CH3)2Cl* + H2(g)", "rev-vdW-DF2": -1.25, "r²SCAN+rVV10": -1.44, "optB88-vdW": -1.41, "RPBE": -0.11, "range": "1.33 eV, 126% of their mean size (0.19 eV without RPBE)", "signs": "agree"}, "in_rev-vdW-DF2": {"bonded": "Al to 4 Al and 1 Ti; C to 1 Al (×2); H to 2 Ti", "bonds_to_the_slab_Å": {"Al1–Al(s)": [2.76, 2.76, 3.01, 3.01], "Al1–Ti(s)": [2.79], "C2–Al(s)": [2.25], "C6–Al(s)": [2.2], "H11–Ti(s)": [1.86, 1.89]}, "own_bonds_Å": {"Al1–C2": 2.16, "Al1–C6": 2.19, "Al1–Cl10": 2.2}, "bader_charge_e": -1.75, "bader_charges_e": {"Al1": 1.63, "C2": -0.89, "C6": -0.89, "Cl10": -0.83}, "work_function_eV": {"clean": 4.29, "with_it": 4.29}, "d_band_centre_of_the_bonded_atoms_when_clean_eV": 1.13, "largest_move_of_a_slab_atom_Å": 0.26, "wavenumbers_cm-1": "35 73 83 121 156 167 202 210 224 245 303 326 387 401 427 508 567 623 653 1177 1200 1218 1309 1374 1383 1394 1402 2887 2889 2927 2929 3012 3018", "poses_and_their_eV_above_it_on_the_structures_mesh": [["Al to 4 Al and 1 Ti; C to 1 Al (×2); H to 2 Ti", 0.0], ["Cl to 1 Al; H to 1 Al", 0.19]], "structure_Å": "Al1 0.00 0.00 1.52; C2 1.51 -1.28 2.38; H3 1.28 -0.66 3.27; H4 2.62 -1.28 2.42; H5 1.17 -2.30 2.59; C6 -1.57 -1.26 2.38; H7 -1.29 -0.63 3.24; H8 -2.68 -1.22 2.46; H9 -1.25 -2.29 2.61; Cl10 -0.01 1.70 2.90; H11 -0.08 -1.28 -0.08; Ti(s) 0.00 0.16 -1.26; Al(s) 2.10 -1.23 0.21; Al(s) -2.11 -1.23 0.25; Al(s) 2.03 1.58 -0.03; Al(s) -2.03 1.59 -0.03; Ti(s) 0.00 -2.65 -1.37"}, "doubts": ["Some of these results are doubtful; see the notes after them."], "notes_on_the_results": {"doubts": ["It is 0.19 eV higher in rev-vdW-DF2 in the lowest pose found with no bond past the usual limit.", "In DFT 3 of its 5 starts didn't stay whole, and the lowest of those became Al(CH3)Cl* + CH3* + H*, so this minimum may be a high and short-lived one, whose energy is no guide to how strongly the face binds it."]}, "run_times": ["a search for a fragment's poses with the learned potential PET-MAD (95 atoms): 694 s on 16 vCPUs (AMD EPYC).", "relaxations with a learned potential, and not DFT (95 atoms): 24 s on one shared H100.", "rev-vdW-DF2 relaxation of a slab, 6 runs (84 to 95 atoms): 24 to 397 s each on 16 vCPUs (AMD EPYC, Intel Xeon).", "rev-vdW-DF2 single point on a slab, with a search for lower electronic states, 3 runs (84 to 95 atoms): 22 to 899 s each on 16 vCPUs (AMD EPYC, Intel Xeon).", "r²SCAN+rVV10 single point on a slab, with a search for lower electronic states, 2 runs (84 to 95 atoms): 122 to 142 s each on 16 vCPUs (AMD EPYC).", "optB88-vdW single point on a slab, with a search for lower electronic states, 2 runs (84 to 95 atoms): 37 to 167 s each on 16 vCPUs (AMD EPYC, Intel Xeon).", "RPBE single point on a slab, with a search for lower electronic states, 2 runs (84 to 95 atoms): 27 to 48 s each on 16 vCPUs (AMD EPYC).", "rev-vdW-DF2 force constants of an adsorbate by finite differences in the DFT code, 2 runs (95 atoms): 622 to 759 s each on 16 vCPUs (AMD EPYC, Intel Xeon)."]}